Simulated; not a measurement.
{"formula": "Rb2HgV2O7", "space_group": "R-3m", "property": "effective masses", "method": {"name": "r²SCAN without spin–orbit coupling or phonons, as the bare bands' conductivity masses, averaged over each edge's carriers at 300 K", "program": "The DFT code and BoltzTraP2 26.3.1", "known_error": "We have no test on bands as narrow as its holes', whose masses depend strongly on the functional, and whose real carriers often hop as small polarons, while in our tests the electrons' masses of 12 semiconductors were 8% off HSE06's."}, "notes": ["A carrier's mass is the harmonic mean over directions.", "The distance to the next band is the least at one k-point, among the states within 0.1 eV of the edge.", "Coordinates of k are in the reciprocal axes of the conventional cell.", "The remaining notes are on the crystal's structure and ground state.", "In a chromate or an alkali metal's vanadate, the gap in r²SCAN can be too wide, as four were by 15 to 23% in our tests."], "values": {"electron_mass_mₑ": 2.0, "electron_masses_by_direction_mₑ": {"in the ab plane": 5.8, "along c": 0.86}, "electron_density_of_states_mass_mₑ": 3.1, "effective_density_of_conduction_states_at_300_K_per_cm3": 1.4e+20, "conduction_bottom_at": "Γ", "distance_to_the_next_conduction_band_eV": 0.3, "hole_mass_mₑ": 4.0, "hole_masses_by_direction_mₑ": {"in the ab plane": 3.7, "along c": 4.9}, "hole_density_of_states_mass_mₑ": 9.6, "effective_density_of_valence_states_at_300_K_per_cm3": 7.5e+20, "valence_top_at": "zone-boundary point k = (0, 0, 1.5)", "distance_to_the_next_valence_band_eV": 0.0}, "structure": {"cell": {"a": 6.07, "c": 22.208}, "sites": [["Rb", "6c", 0, 0, 0.2645], ["Hg", "3a", 0, 0, 0], ["V", "6c", 0, 0, 0.4196], ["O", "3b", 0, 0, 0.5], ["O", "18h", 0.1507, 0.8493, 0.6062]], "relaxed_in": "r²SCAN", "starting_structure": "a calculated one from the Alexandria database"}, "ground_state": {"method": "r²SCAN", "program": "dft", "energy_above_hull_meV_per_atom": 57, "magnetic_order": "none"}, "notes_on_the_results": {"notes": ["Two bands meet at the valence top, to within 5 meV."]}, "run_times": {"this_property": ["r²SCAN single point with band energies (12 atoms, 49 k-points, bands at 32 k-points): 14 s on 4 vCPUs (Intel Xeon).", "r²SCAN single point with band energies, 4 runs (12 atoms, 49 k-points): from 13 s (bands at 255 k-points) to 29 s (bands at 320 k-points) on 16 vCPUs (Intel Xeon), summing to 79 s.", "BoltzTraP2, band interpolation and Boltzmann transport (12 atoms, 8 bands, 463 irreducible k-points): 6 s on 4 vCPUs (Intel Xeon).", "Together these used 22 vCPU-minutes."]}}